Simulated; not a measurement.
{"formula": "SiAs2", "space_group": "Pbam", "property": "refractive index and optical absorption", "method": {"name": "r²SCAN+rVV10 by independent particles, moved to HSE06's gap, without excitons, local fields, phonons or spin–orbit coupling", "program": "dft", "known_error": "In our tests on 54 crystals with direct gaps over 1.2 eV, it missed the refractive index measured below the gap by 3% on average, while Abbe numbers were about a quarter too high, and absorption near the edge was often only half the measured."}, "notes": ["Local fields would lower the index and the absorption most for light polarised perpendicular to its layers. In our tests on four layered semiconductors, that index less the one within the layers was 0.2 to 0.6 too high, so a large birefringence may be half the real one, and a small one many times too small or of the wrong sign.", "The onsets share the error of HSE06's gap. In our tests on 150 semiconductors to which it gave 1 to 4 eV, HSE06 missed the measured gap by 0.3 eV on average, and was up to about 1 eV too narrow in ionic ones.", "The remaining notes are on the crystal's structure and ground state.", "The gap in r²SCAN+rVV10 is typically 20 to 30% too narrow, by our tests."], "caution": "Some of these results are doubtful; see the notes after them.", "values": {"refractive_index_at_long_wavelengths": 3.28, "electronic_permittivity": 10.8, "refractive_index_at_589_nm": 3.83, "refractive_index_at_589_nm_by_polarisation": {"along a": 3.91, "along b": 3.71, "along c": 3.88}, "birefringence_at_long_wavelengths": 0.185, "birefringence_at_589_nm": 0.197, "abbe_number": null, "onset_of_direct_absorption_at_1_per_μm_eV": 1.8, "onset_above_band_gap_eV": 0.31, "onset_of_direct_absorption_at_10_per_μm_eV": 2.64, "direct_absorption_at_589_nm_per_μm": 3.5, "efficiency_of_an_ideal_solar_cell_0.5_μm_thick_by_direct_absorption_percent": 22.1}, "structure": {"cell": {"a": 10.171, "b": 15.047, "c": 3.65}, "sites": [["Si", "4g", 0.0918, 0.1462, 0], ["Si", "4h", 0.1897, 0.7641, 0.5], ["As", "4g", 0.1671, 0.2942, 0], ["As", "4g", 0.2277, 0.5449, 0], ["As", "4h", 0.0472, 0.8896, 0.5], ["As", "4h", 0.0983, 0.6141, 0.5]], "relaxed_in": "r²SCAN+rVV10", "starting_structure": "a calculated one from the Materials Project"}, "ground_state": {"method": "r²SCAN+rVV10", "program": "dft", "energy_above_hull_meV_per_atom": 0, "magnetic_order": "none"}, "notes_on_the_results": {"notes": ["Every transition is moved up by 0.34 eV, which makes the least direct gap 1.63 eV, as in HSE06. The band gap in HSE06 is 1.50 eV, and without phonons nothing is absorbed between the two.", "The transition across r²SCAN+rVV10's least direct gap, at Γ, is weak: its Kane energy 2|p|²/m is 0.40 eV, as a mean over polarisations (0.00 along a, 1.2 along b and 0.00 along c). The first transition at that point whose mean Kane energy is 1 eV or more lies 0.43 eV higher.", "Some polarisation reaches 1 per μm at 1.68 eV, and at 2.19 eV all of them do, a spread of 0.51 eV. By axis, it is first reached at 1.81 eV along a, 1.68 eV along b and 2.19 eV along c.", "Up to 9 eV, the mean ε₂, smoothed, has a peak of 21 at 4.7 eV.", "Light of 589 nm lies above the direct gap, so the index there is the real part of a complex one, which we haven't tested and which can change fast with the wavelength. The mean index rises by 0.4048 from 656 to 486 nm, for an Abbe number of 7.0, which doesn't count, since the crystal absorbs at or near those wavelengths.", "Sunlight (AM1.5G) offers 29.0 mA/cm² above the band gap of 1.50 eV, of which a film 500 nm thick on a mirror, with no reflection at its front, absorbs 20.2 by direct transitions. With only the radiative loss of a perfect absorber with that gap, a film's efficiency would be 22.1%."]}, "run_times": {"this_property": ["HSE06 single point with band energies (24 atoms, 32 k-points, bands at 2 k-points): 48 s on 32 vCPUs (AMD EPYC).", "r²SCAN+rVV10 single point with independent-particle optics, 2 runs (24 atoms, 32 k-points): 49 s (1 k-point for the optics, 35 empty bands) and 21 min (103 empty bands) on 4 vCPUs (AMD EPYC).", "Together these used 1.9 vCPU-hours."]}}